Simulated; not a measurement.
{"material": "ScCu on InGaAs₂(001)", "family": "metallic compounds on III–V and II–VI semiconductors", "design": {"semiconductor": "InGaAs2", "face": "(001)", "contact": "ScCu"}, "name": "ScCu on InGaAs₂(001)", "semiconductor": "InGaAs2", "semiconductor_face": "(001)", "contact": "ScCu", "contact_structure": "relaxed from COD 1523972", "contact_space_group": "Pm-3m", "spin": "none, so any magnetic order is left out", "terminating_element": null, "segregated_element": null, "method": "Periodic cells of alternating semiconductor and contact, each with two interfaces and its own orientation of the contact, which takes the strain. The learned potential PET-MAD chose each cell's endings and arrangement. Our DFT code then relaxed all but the semiconductor's middle in r²SCAN (PAW, 480 eV). A barrier joins r²SCAN's Fermi level to the bulk's HSE06 band edges through the electrostatic potential in that middle, with spin–orbit coupling in the valence edge. It and the interface energy are means of the cell's two interfaces. The interface energy is against the bulk semiconductor and the strained contact, whose strain energy is the learned potential's, at the chemical potentials given, which are in the middle of any range that is left free, and against the pure element for any added atoms. That with no reservoir has each cell at the potentials that favour it least, of those that the two crystals allow with the difference between the two mixed elements held as given. A relaxation has settled once its forces are under 0.12 eV/Å and the next step promises under 0.03 eV, or once they are under 0.35 eV/Å and two steps have gained under 0.03 eV.", "check_against_measurements": {"summary": "This method failed its comparison with measurements on such contacts. Against 47 published barriers of cleanly laid contacts on III–V crystals, nearly all pure metals and two on an antimony-covered face, it was 0.30 eV off (root mean square), and 0.19 eV too low on average. The difference between two contacts on one crystal was 0.22 eV off, which is worse than the 0.17 eV of predicting none, though the difference between two semiconductors under one metal did beat that. These compounds, the ordered alloys and interface energies are unchecked. So these values are this method's, and aren't known to be a real contact's.", "properties": {}}, "notes": ["arsenic's chemical potential is against its layers as r²SCAN relaxed them, which lie much further apart than in grey arsenic", "every interface is clean and at 0 K; the search lets the outer 3 to 4 Å of each crystal mix, which for a reactive metal can take up most or all of the contact, as that may be only 11 Å thick", "the search is short and can miss the lowest arrangement, and the barriers have no image lowering or band bending", "the k-mesh is shifted to leave out the zone's centre, so states at a band's very edge aren't sampled; a negative barrier means that the Fermi level lies in the band, and its size is rough", "VASP supplied the band edges' small steps from the k-mesh to the true extrema, and the spin–orbit shift", "the two mixed elements' chemical potentials differ as the energies of formation of InAs and GaAs do, or as nearly as the contact allows", "InGaAs₂ is an ordered crystal, which stands for the alloy with equal parts"], "caution": "Some of these results are doubtful; see the notes after them.", "electron_barrier_eV": -0.48, "hole_barrier_eV": 1.0, "hse06_band_gap_eV": 0.52, "interface_energy_J_per_m2": -0.97, "interface_energy_with_no_reservoir_J_per_m2": -0.59, "values_are": "means over the cells", "cells_without_a_result": 0, "barrier_standard_error_eV": 0.09, "barrier_standard_error_is": "from the difference between a cell's two interfaces", "chemical_potentials_against_the_elements_eV": {"In": -0.36, "Ga": -0.49, "As": -0.36, "Sc": -0.29, "Cu": -0.29}, "cells": [{"contact_face": "(110)", "contact_strains_percent": [1.5, -4.3], "area_angstrom2": 86.3, "formula": "As46Cu30Ga20In20Sc38", "electron_barrier_eV": -0.57, "hole_barrier_eV": 1.09, "interface_energy_J_per_m2": -0.98, "rough_electron_barriers_at_the_semiconductors_upper_and_lower_faces_from_the_field_in_its_middle_eV": [-0.63, -0.52], "depth_of_the_deepest_atom_whose_bonding_differs_from_the_bulks_angstrom": 4.6, "k_mesh": [4, 4, 1], "largest_force_eV_per_angstrom": 0.079, "relaxation_settled": true, "thickest_mixed_layer_angstrom": 4.5, "contact_atoms": 68, "contact_atoms_over_3.6_angstrom_from_the_semiconductors": 31, "structure_from_the_learned_potential": {"lattice_angstrom": [[4.154, 8.308, 0.0], [-8.308, 4.154, 0.0], [2.588, -2.794, 38.203]], "species": ["Cu", "Cu", "Cu", "Cu", "Sc", "Cu", "Cu", "Sc", "Sc", "Sc", "Sc", "Sc", "As", "As", "As", "Cu", "Sc", "Sc", "As", "Sc", "Sc", "In", "As", "Sc", "In", "In", "In", "In", "Sc", "Sc", "As", "As", "As", "As", "As", "Ga", "Ga", "Ga", "Ga", "Ga", "As", "As", "As", "As", "As", "In", "In", "In", "In", "In", "As", "As", "As", "As", "As", "Ga", "Ga", "Ga", "Ga", "Ga", "As", "As", "As", "As", "As", "In", "In", "In", "In", "In", "As", "As", "As", "As", "As", "Ga", "Ga", "Ga", "Ga", "Ga", "As", "As", "As", "As", "As", "In", "In", "In", "In", "In", "As", "As", "As", "As", "As", "Ga", "Ga", "Ga", "Ga", "Sc", "Ga", "Sc", "Sc", "As", "As", "Sc", "Cu", "Sc", "As", "Sc", "Sc", "Cu", "As", "As", "As", "Cu", "Cu", "Cu", "Sc", "Sc", "Sc", "Sc", "Cu", "Cu", "Sc", "Sc", "Cu", "Cu", "Cu", "Cu", "Sc", "Sc", "Sc", "Sc", "Sc", "Sc", "Cu", "Cu", "Cu", "Cu", "Cu", "Cu", "Sc", "Sc", "Sc", "Sc", "Sc", "Sc", "Cu", "Cu", "Cu", "Cu", "Cu", "Cu"], "cartesian_positions_angstrom": [[-4.3, 6.907, -15.479], [3.073, 8.623, -15.694], [-1.826, 5.782, -15.477], [-1.936, 11.078, -15.853], [-1.235, 3.062, -15.159], [1.286, 4.179, -15.01], [0.416, 9.85, -15.645], [0.784, 6.986, -15.303], [-4.566, 10.183, -15.122], [-6.916, 5.418, -15.014], [-4.027, 4.308, -14.493], [-2.096, 8.422, -14.678], [-2.389, 11.229, -13.58], [0.19, 8.692, -13.432], [1.97, 5.732, -13.024], [0.393, 2.846, -12.988], [-5.096, 7.412, -13.065], [2.734, 8.685, -12.97], [-1.98, 3.403, -12.467], [-0.892, 5.941, -12.702], [-0.6, 10.375, -11.625], [-6.966, 4.898, -11.719], [-2.541, 7.968, -11.805], [-3.88, 10.211, -11.606], [-4.025, 5.108, -11.329], [1.936, 7.032, -10.288], [-6.24, 7.547, -10.25], [-1.916, 1.678, -10.207], [-2.226, 8.188, -9.167], [-6.092, 4.119, -8.991], [-0.125, 10.318, -8.847], [-4.036, 10.412, -8.834], [-0.209, 6.274, -8.926], [0.149, 2.103, -8.658], [-4.141, 6.179, -8.747], [-3.964, 4.127, -7.256], [-4.288, 8.373, -7.256], [-0.062, -0.006, -7.258], [0.025, 4.25, -7.402], [0.057, 8.245, -7.35], [-6.19, 4.142, -5.966], [2.013, 4.178, -5.93], [2.055, 8.305, -5.931], [-1.974, 4.147, -5.924], [-2.079, 8.304, -5.979], [-2.077, 10.385, -4.323], [-6.231, 6.231, -4.323], [2.077, 6.231, -4.323], [-2.077, 2.077, -4.323], [-2.077, 6.231, -4.323], [-4.154, 2.077, -2.726], [-4.154, 6.231, -2.726], [-4.154, 10.385, -2.726], [0.0, 2.077, -2.726], [0.0, 6.231, -2.726], [-4.154, 4.154, -1.363], [-4.154, 8.308, -1.363], [0.0, 0.0, -1.363], [0.0, 4.154, -1.363], [0.0, 8.308, -1.363], [-6.231, 4.154, 0.0], [2.077, 4.154, 0.0], [2.077, 8.308, 0.0], [-2.077, 4.154, 0.0], [-2.077, 8.308, 0.0], [-2.077, 10.385, 1.597], [-6.231, 6.231, 1.597], [2.077, 6.231, 1.597], [-2.077, 2.077, 1.597], [-2.077, 6.231, 1.597], [-4.154, 2.077, 3.195], [-4.154, 6.231, 3.195], [-4.154, 10.385, 3.195], [0.0, 2.077, 3.195], [0.0, 6.231, 3.195], [-4.154, 4.154, 4.557], [-4.154, 8.308, 4.557], [0.0, 0.0, 4.557], [0.0, 4.154, 4.557], [0.0, 8.308, 4.557], [-6.214, 4.105, 5.966], [2.075, 4.137, 5.949], [2.078, 8.282, 5.924], [-2.09, 4.187, 5.968], [-2.081, 8.358, 5.952], [-2.12, 2.064, 7.465], [-6.125, 6.194, 7.494], [-2.145, 6.299, 7.52], [2.068, 6.217, 7.507], [-2.092, 10.384, 7.615], [0.036, 1.941, 9.072], [-0.034, 6.315, 9.12], [-4.223, 10.304, 9.206], [-4.12, 6.286, 9.304], [-0.011, 10.317, 9.274], [-0.335, 4.156, 10.321], [-3.213, 4.407, 10.627], [3.76, 8.076, 10.716], [-4.186, 8.378, 10.746], [-2.023, 1.921, 10.806], [0.007, 8.149, 10.826], [-6.38, 6.638, 11.217], [1.696, 5.675, 11.445], [-6.511, 4.074, 11.733], [-2.052, 8.492, 12.21], [-4.532, 2.516, 12.349], [1.66, 8.165, 12.552], [-1.424, 4.254, 12.842], [-4.01, 5.44, 13.166], [0.001, 0.823, 13.569], [-4.376, 8.087, 13.578], [-2.924, 10.517, 13.224], [1.145, 3.462, 13.624], [2.979, 6.485, 13.745], [-2.457, 1.931, 13.938], [-5.807, 3.999, 14.278], [-1.974, 6.743, 13.989], [0.462, 5.914, 14.116], [-1.118, 9.075, 15.199], [-3.209, 4.981, 15.728], [1.766, 7.935, 15.728], [-0.446, 3.521, 15.812], [2.266, 5.012, 15.884], [-5.438, 3.51, 16.532], [-5.913, 6.336, 15.886], [-3.648, 10.653, 15.886], [-3.099, 2.281, 16.322], [-0.842, 6.447, 16.133], [-3.372, 7.766, 16.147], [0.188, 0.797, 16.352], [-1.393, 1.533, 18.297], [0.722, 5.655, 18.106], [-4.053, 2.972, 18.648], [-2.079, 6.979, 18.438], [-6.894, 4.307, 18.582], [-4.859, 8.45, 18.263], [1.015, 2.846, 18.085], [3.154, 7.104, 17.948], [-1.786, 4.316, 17.981], [0.144, 8.554, 17.79], [-4.488, 5.676, 18.14], [-2.258, 9.748, 17.985], [1.689, 7.732, 20.172], [-0.436, 3.656, 20.405], [-1.054, 9.127, 20.468], [-3.198, 5.077, 20.842], [-3.92, 10.53, 20.39], [-5.95, 6.417, 20.602], [-0.269, 0.94, 21.035], [1.864, 5.075, 20.848], [-2.668, 2.131, 21.051], [-0.58, 6.349, 20.925], [-5.59, 3.54, 20.903], [-3.46, 7.845, 20.714]]}, "structure_relaxed_in_r2scan": {"lattice_angstrom": [[4.154, 8.308, 0.0], [-8.308, 4.154, 0.0], [2.569, -2.782, 38.193]], "species": ["Cu", "Cu", "Cu", "Cu", "Sc", "Cu", "Cu", "Sc", "Sc", "Sc", "Sc", "Sc", "As", "As", "As", "Cu", "Sc", "Sc", "As", "Sc", "Sc", "In", "As", "Sc", "In", "In", "In", "In", "Sc", "Sc", "As", "As", "As", "As", "As", "Ga", "Ga", "Ga", "Ga", "Ga", "As", "As", "As", "As", "As", "In", "In", "In", "In", "In", "As", "As", "As", "As", "As", "Ga", "Ga", "Ga", "Ga", "Ga", "As", "As", "As", "As", "As", "In", "In", "In", "In", "In", "As", "As", "As", "As", "As", "Ga", "Ga", "Ga", "Ga", "Ga", "As", "As", "As", "As", "As", "In", "In", "In", "In", "In", "As", "As", "As", "As", "As", "Ga", "Ga", "Ga", "Ga", "Sc", "Ga", "Sc", "Sc", "As", "As", "Sc", "Cu", "Sc", "As", "Sc", "Sc", "Cu", "As", "As", "As", "Cu", "Cu", "Cu", "Sc", "Sc", "Sc", "Sc", "Cu", "Cu", "Sc", "Sc", "Cu", "Cu", "Cu", "Cu", "Sc", "Sc", "Sc", "Sc", "Sc", "Sc", "Cu", "Cu", "Cu", "Cu", "Cu", "Cu", "Sc", "Sc", "Sc", "Sc", "Sc", "Sc", "Cu", "Cu", "Cu", "Cu", "Cu", "Cu"], "cartesian_positions_angstrom": [[-4.296, 6.896, -15.462], [3.096, 8.614, -15.672], [-1.803, 5.768, -15.467], [-1.966, 11.112, -15.831], [-1.226, 3.054, -15.201], [1.292, 4.17, -15.042], [0.416, 9.825, -15.658], [0.811, 7.01, -15.335], [-4.582, 10.156, -15.126], [-6.915, 5.428, -15.027], [-4.015, 4.336, -14.523], [-2.093, 8.412, -14.746], [-2.391, 11.169, -13.561], [0.149, 8.621, -13.416], [1.91, 5.659, -13.052], [0.356, 2.856, -13.02], [-5.072, 7.368, -13.03], [2.681, 8.697, -12.939], [-2.054, 3.374, -12.571], [-0.948, 5.932, -12.772], [-0.591, 10.346, -11.611], [-7.005, 4.931, -11.734], [-2.573, 7.974, -11.79], [-3.939, 10.231, -11.595], [-4.041, 5.064, -11.288], [1.908, 6.984, -10.286], [-6.174, 7.521, -10.173], [-1.9, 1.668, -10.232], [-2.254, 8.19, -9.185], [-6.071, 4.108, -9.036], [-0.118, 10.285, -8.85], [-4.035, 10.442, -8.785], [-0.209, 6.307, -8.839], [0.148, 2.14, -8.643], [-4.107, 6.144, -8.714], [-3.981, 4.091, -7.234], [-4.287, 8.36, -7.255], [-0.02, 0.01, -7.243], [0.013, 4.264, -7.395], [0.056, 8.266, -7.31], [-6.19, 4.15, -5.923], [2.009, 4.181, -5.911], [2.078, 8.311, -5.92], [-1.978, 4.146, -5.9], [-2.067, 8.31, -5.942], [-2.077, 10.385, -4.323], [-6.231, 6.231, -4.323], [2.077, 6.231, -4.323], [-2.077, 2.077, -4.323], [-2.077, 6.231, -4.323], [-4.154, 2.077, -2.726], [-4.154, 6.231, -2.726], [-4.154, 10.385, -2.726], [0.0, 2.077, -2.726], [0.0, 6.231, -2.726], [-4.154, 4.154, -1.363], [-4.154, 8.308, -1.363], [0.0, 0.0, -1.363], [0.0, 4.154, -1.363], [0.0, 8.308, -1.363], [-6.231, 4.154, 0.0], [2.077, 4.154, 0.0], [2.077, 8.308, 0.0], [-2.077, 4.154, 0.0], [-2.077, 8.308, 0.0], [-2.077, 10.385, 1.597], [-6.231, 6.231, 1.597], [2.077, 6.231, 1.597], [-2.077, 2.077, 1.597], [-2.077, 6.231, 1.597], [-4.154, 2.077, 3.195], [-4.154, 6.231, 3.195], [-4.154, 10.385, 3.195], [0.0, 2.077, 3.195], [0.0, 6.231, 3.195], [-4.154, 4.154, 4.557], [-4.154, 8.308, 4.557], [0.0, 0.0, 4.557], [0.0, 4.154, 4.557], [0.0, 8.308, 4.557], [-6.219, 4.117, 5.934], [2.081, 4.149, 5.924], [2.081, 8.278, 5.897], [-2.088, 4.186, 5.945], [-2.083, 8.358, 5.927], [-2.136, 2.054, 7.458], [-6.12, 6.206, 7.494], [-2.126, 6.302, 7.528], [2.07, 6.221, 7.53], [-2.089, 10.394, 7.617], [0.03, 1.957, 9.015], [-0.028, 6.306, 9.117], [-4.216, 10.278, 9.213], [-4.111, 6.251, 9.276], [0.004, 10.311, 9.252], [-0.29, 4.126, 10.297], [-3.247, 4.381, 10.64], [3.758, 8.015, 10.767], [-4.191, 8.327, 10.747], [-1.986, 1.907, 10.775], [-0.015, 8.16, 10.812], [-6.453, 6.592, 11.214], [1.656, 5.639, 11.49], [-6.472, 4.035, 11.711], [-2.054, 8.458, 12.222], [-4.5, 2.475, 12.404], [1.602, 8.158, 12.572], [-1.425, 4.263, 12.79], [-4.032, 5.448, 13.204], [0.031, 0.838, 13.561], [-4.385, 8.107, 13.598], [-2.902, 10.5, 13.219], [1.136, 3.476, 13.593], [2.993, 6.51, 13.711], [-2.398, 1.945, 13.926], [-5.791, 3.984, 14.255], [-1.97, 6.754, 14.008], [0.47, 5.923, 14.088], [-1.15, 9.08, 15.349], [-3.202, 5.021, 15.767], [1.802, 7.936, 15.745], [-0.428, 3.513, 15.833], [2.267, 5.047, 15.953], [-5.474, 3.547, 16.514], [-5.909, 6.347, 15.851], [-3.663, 10.664, 15.88], [-3.094, 2.288, 16.298], [-0.806, 6.413, 16.123], [-3.42, 7.786, 16.157], [0.214, 0.795, 16.311], [-1.402, 1.527, 18.276], [0.711, 5.677, 18.142], [-4.067, 2.985, 18.618], [-2.072, 7.004, 18.404], [-6.915, 4.336, 18.562], [-4.864, 8.456, 18.294], [1.03, 2.866, 18.04], [3.137, 7.095, 17.918], [-1.773, 4.324, 17.946], [0.176, 8.554, 17.787], [-4.502, 5.7, 18.083], [-2.265, 9.765, 17.967], [1.689, 7.744, 20.191], [-0.422, 3.649, 20.403], [-1.055, 9.146, 20.47], [-3.18, 5.07, 20.809], [-3.904, 10.548, 20.392], [-5.95, 6.423, 20.604], [-0.286, 0.953, 21.037], [1.848, 5.099, 20.863], [-2.679, 2.121, 21.057], [-0.588, 6.371, 20.928], [-5.569, 3.549, 20.91], [-3.425, 7.842, 20.718]]}}, {"contact_face": "(100)", "contact_strains_percent": [-4.3, -4.3], "area_angstrom2": 86.3, "formula": "As45Cu36Ga21In20Sc45", "electron_barrier_eV": -0.5, "hole_barrier_eV": 1.02, "interface_energy_J_per_m2": -1.18, "rough_electron_barriers_at_the_semiconductors_upper_and_lower_faces_from_the_field_in_its_middle_eV": [-0.24, -0.75], "depth_of_the_deepest_atom_whose_bonding_differs_from_the_bulks_angstrom": 4.6, "k_mesh": [4, 4, 1], "largest_force_eV_per_angstrom": 0.107, "relaxation_settled": true, "thickest_mixed_layer_angstrom": 5.9, "contact_atoms": 81, "contact_atoms_over_3.6_angstrom_from_the_semiconductors": 31, "structure_from_the_learned_potential": {"lattice_angstrom": [[4.154, 8.308, 0.0], [-8.308, 4.154, 0.0], [4.243, -0.481, 40.449]], "species": ["Cu", "Cu", "Cu", "Cu", "As", "Cu", "Cu", "Sc", "Sc", "As", "Cu", "As", "Cu", "As", "Sc", "Sc", "Cu", "In", "Sc", "As", "Sc", "As", "In", "In", "In", "In", "As", "Sc", "Sc", "As", "As", "As", "As", "Ga", "Ga", "Ga", "Ga", "Ga", "As", "As", "As", "As", "As", "In", "In", "In", "In", "In", "As", "As", "As", "As", "As", "Ga", "Ga", "Ga", "Ga", "Ga", "As", "As", "As", "As", "As", "In", "In", "In", "In", "In", "As", "As", "As", "As", "As", "Ga", "Ga", "Ga", "Ga", "Ga", "As", "As", "As", "As", "As", "In", "In", "In", "In", "In", "As", "As", "As", "As", "As", "Sc", "Sc", "Sc", "Ga", "Ga", "Sc", "Ga", "Ga", "As", "As", "As", "Ga", "Sc", "Sc", "Sc", "Sc", "Sc", "Sc", "Cu", "Cu", "Cu", "Cu", "Cu", "Ga", "Cu", "Cu", "As", "Cu", "Cu", "Sc", "Sc", "Sc", "Sc", "Sc", "Sc", "Sc", "Sc", "Sc", "Cu", "Cu", "Cu", "Cu", "Cu", "Cu", "Cu", "Cu", "Cu", "Sc", "Sc", "Sc", "Sc", "Sc", "Sc", "Sc", "Sc", "Sc", "Cu", "Cu", "Cu", "Cu", "Cu", "Cu", "Cu", "Cu", "Cu", "Sc", "Sc", "Sc", "Sc", "Sc", "Sc", "Sc", "Sc", "Sc"], "cartesian_positions_angstrom": [[-4.618, 8.909, -15.352], [-2.16, 7.646, -15.295], [-0.908, 9.859, -15.2], [-3.587, 11.309, -15.164], [0.633, 5.966, -14.924], [-6.105, 6.001, -14.837], [-3.539, 4.876, -14.825], [-0.685, 3.246, -14.061], [1.771, 8.413, -14.196], [-3.34, 2.601, -13.954], [1.876, 4.2, -13.905], [0.241, 0.696, -13.585], [-1.473, 5.948, -13.802], [-2.827, 9.482, -13.69], [-5.677, 3.645, -13.134], [-4.019, 7.096, -13.186], [-1.034, 8.135, -12.618], [-2.802, 4.669, -11.982], [-4.497, 10.701, -11.899], [-5.942, 8.307, -11.627], [0.248, 5.802, -11.693], [1.498, 8.152, -11.58], [-5.942, 5.446, -10.788], [-1.908, 2.403, -10.594], [-1.83, 10.239, -10.49], [-2.184, 7.225, -10.293], [-4.2, 10.412, -8.89], [-6.252, 8.341, -9.001], [2.04, 8.028, -8.998], [0.135, 2.021, -8.848], [0.014, 6.118, -8.851], [-4.205, 6.336, -8.722], [-3.993, 2.07, -8.732], [-4.128, 4.191, -7.384], [-4.078, 8.367, -7.262], [0.16, -0.016, -7.31], [-0.198, 4.087, -7.308], [-0.108, 8.316, -7.307], [-6.154, 4.152, -5.948], [2.024, 4.171, -5.983], [2.1, 8.285, -5.998], [-2.153, 4.153, -5.916], [-2.076, 8.314, -5.912], [-2.077, 10.385, -4.323], [-6.231, 6.231, -4.323], [2.077, 6.231, -4.323], [-2.077, 2.077, -4.323], [-2.077, 6.231, -4.323], [-4.154, 2.077, -2.726], [-4.154, 6.231, -2.726], [-4.154, 10.385, -2.726], [0.0, 2.077, -2.726], [0.0, 6.231, -2.726], [-4.154, 4.154, -1.363], [-4.154, 8.308, -1.363], [0.0, 0.0, -1.363], [0.0, 4.154, -1.363], [0.0, 8.308, -1.363], [-6.231, 4.154, 0.0], [2.077, 4.154, 0.0], [2.077, 8.308, 0.0], [-2.077, 4.154, 0.0], [-2.077, 8.308, 0.0], [-2.077, 10.385, 1.597], [-6.231, 6.231, 1.597], [2.077, 6.231, 1.597], [-2.077, 2.077, 1.597], [-2.077, 6.231, 1.597], [-4.154, 2.077, 3.195], [-4.154, 6.231, 3.195], [-4.154, 10.385, 3.195], [0.0, 2.077, 3.195], [0.0, 6.231, 3.195], [-4.154, 4.154, 4.557], [-4.154, 8.308, 4.557], [0.0, 0.0, 4.557], [0.0, 4.154, 4.557], [0.0, 8.308, 4.557], [-6.242, 4.177, 5.897], [2.094, 4.122, 5.982], [2.114, 8.232, 5.902], [-2.083, 4.236, 5.958], [-2.125, 8.26, 5.968], [-1.979, 2.064, 7.365], [-2.145, 10.398, 7.45], [2.084, 6.179, 7.571], [-6.284, 6.198, 7.575], [-2.099, 6.262, 7.695], [0.038, 10.22, 8.935], [0.032, 6.379, 9.261], [-4.075, 10.908, 9.234], [-4.305, 5.755, 9.378], [-0.167, 2.406, 9.356], [1.902, 8.256, 10.022], [-6.717, 4.739, 10.45], [-3.146, 3.502, 10.748], [-0.852, 8.725, 10.813], [-3.512, 9.305, 11.002], [0.398, 4.556, 11.149], [-5.056, 7.199, 11.275], [-0.867, 1.62, 11.833], [-5.44, 2.914, 12.027], [-1.997, 5.531, 12.24], [1.912, 6.735, 12.292], [-7.024, 6.41, 13.06], [-3.824, 11.751, 13.246], [-2.364, 8.02, 13.121], [0.893, 9.085, 13.216], [-5.357, 8.8, 13.384], [-4.486, 4.991, 13.51], [-1.429, 3.47, 13.759], [0.003, 6.225, 13.777], [-1.327, 10.394, 14.258], [2.202, 6.973, 14.92], [-2.157, 5.849, 14.997], [-0.984, 1.156, 14.992], [0.826, 4.148, 14.981], [-4.422, 7.092, 15.234], [-3.438, 9.511, 15.262], [-6.235, 4.054, 15.36], [-0.73, 8.224, 15.296], [-3.356, 2.588, 15.392], [-6.871, 6.245, 16.638], [-4.017, 4.805, 16.822], [-1.293, 3.364, 16.94], [-4.196, 11.697, 16.857], [-1.337, 10.254, 17.042], [1.446, 8.861, 16.872], [-5.487, 8.977, 16.914], [-2.697, 7.536, 17.074], [0.055, 6.118, 16.725], [0.724, 4.112, 18.626], [-4.91, 6.818, 18.5], [-1.899, 5.414, 18.625], [-0.556, 1.334, 18.544], [-6.218, 4.171, 18.594], [-3.366, 2.724, 18.505], [2.054, 6.812, 18.645], [-3.466, 9.694, 18.634], [-0.542, 8.104, 18.579], [-6.857, 6.193, 20.238], [-4.08, 4.801, 20.195], [-1.348, 3.376, 20.383], [-4.098, 11.722, 20.272], [-1.302, 10.33, 20.283], [1.451, 8.96, 20.205], [-5.486, 8.895, 20.309], [-2.723, 7.523, 20.283], [0.031, 6.131, 20.372], [0.78, 4.028, 22.032], [-4.774, 6.777, 22.04], [-2.15, 5.459, 22.061], [-0.469, 1.402, 21.99], [-6.058, 4.22, 21.97], [-3.474, 2.965, 22.049], [2.113, 6.79, 21.94], [-3.424, 9.54, 21.859], [-0.734, 8.214, 21.995], [-6.839, 6.138, 23.803], [-4.097, 4.783, 23.971], [-1.261, 3.461, 23.785], [-4.071, 11.653, 23.479], [-1.42, 10.354, 23.542], [1.464, 9.046, 23.346], [-5.516, 8.945, 23.737], [-2.733, 7.548, 23.767], [0.016, 6.179, 23.736]]}, "structure_relaxed_in_r2scan": {"lattice_angstrom": [[4.154, 8.308, 0.0], [-8.308, 4.154, 0.0], [4.247, -0.481, 40.452]], "species": ["Cu", "Cu", "Cu", "Cu", "As", "Cu", "Cu", "Sc", "Sc", "As", "Cu", "As", "Cu", "As", "Sc", "Sc", "Cu", "In", "Sc", "As", "Sc", "As", "In", "In", "In", "In", "As", "Sc", "Sc", "As", "As", "As", "As", "Ga", "Ga", "Ga", "Ga", "Ga", "As", "As", "As", "As", "As", "In", "In", "In", "In", "In", "As", "As", "As", "As", "As", "Ga", "Ga", "Ga", "Ga", "Ga", "As", "As", "As", "As", "As", "In", "In", "In", "In", "In", "As", "As", "As", "As", "As", "Ga", "Ga", "Ga", "Ga", "Ga", "As", "As", "As", "As", "As", "In", "In", "In", "In", "In", "As", "As", "As", "As", "As", "Sc", "Sc", "Sc", "Ga", "Ga", "Sc", "Ga", "Ga", "As", "As", "As", "Ga", "Sc", "Sc", "Sc", "Sc", "Sc", "Sc", "Cu", "Cu", "Cu", "Cu", "Cu", "Ga", "Cu", "Cu", "As", "Cu", "Cu", "Sc", "Sc", "Sc", "Sc", "Sc", "Sc", "Sc", "Sc", "Sc", "Cu", "Cu", "Cu", "Cu", "Cu", "Cu", "Cu", "Cu", "Cu", "Sc", "Sc", "Sc", "Sc", "Sc", "Sc", "Sc", "Sc", "Sc", "Cu", "Cu", "Cu", "Cu", "Cu", "Cu", "Cu", "Cu", "Cu", "Sc", "Sc", "Sc", "Sc", "Sc", "Sc", "Sc", "Sc", "Sc"], "cartesian_positions_angstrom": [[-4.665, 8.864, -15.376], [-2.181, 7.603, -15.246], [-0.876, 9.784, -15.084], [-3.635, 11.333, -15.171], [0.659, 5.964, -14.907], [-6.086, 6.0, -14.833], [-3.563, 4.901, -14.81], [-0.688, 3.236, -14.054], [1.781, 8.409, -14.17], [-3.324, 2.618, -13.97], [1.861, 4.202, -13.881], [0.254, 0.714, -13.596], [-1.469, 5.92, -13.772], [-2.896, 9.498, -13.742], [-5.689, 3.628, -13.066], [-4.026, 7.068, -13.158], [-1.064, 8.167, -12.649], [-2.801, 4.647, -11.94], [-4.487, 10.694, -11.845], [-5.927, 8.33, -11.614], [0.261, 5.815, -11.682], [1.54, 8.154, -11.574], [-5.984, 5.441, -10.74], [-1.922, 2.385, -10.565], [-1.835, 10.248, -10.426], [-2.204, 7.212, -10.297], [-4.19, 10.453, -8.844], [-6.215, 8.435, -9.005], [1.977, 7.963, -9.002], [0.155, 2.007, -8.83], [-0.016, 6.054, -8.846], [-4.207, 6.338, -8.7], [-4.004, 2.067, -8.682], [-4.127, 4.2, -7.406], [-4.094, 8.354, -7.243], [0.177, 0.007, -7.298], [-0.204, 4.053, -7.305], [-0.105, 8.306, -7.284], [-6.137, 4.148, -5.928], [2.006, 4.167, -5.956], [2.13, 8.298, -5.968], [-2.161, 4.157, -5.904], [-2.086, 8.309, -5.894], [-2.077, 10.385, -4.323], [-6.231, 6.231, -4.323], [2.077, 6.231, -4.323], [-2.077, 2.077, -4.323], [-2.077, 6.231, -4.323], [-4.154, 2.077, -2.726], [-4.154, 6.231, -2.726], [-4.154, 10.385, -2.726], [0.0, 2.077, -2.726], [0.0, 6.231, -2.726], [-4.154, 4.154, -1.363], [-4.154, 8.308, -1.363], [0.0, 0.0, -1.363], [0.0, 4.154, -1.363], [0.0, 8.308, -1.363], [-6.231, 4.154, 0.0], [2.077, 4.154, 0.0], [2.077, 8.308, 0.0], [-2.077, 4.154, 0.0], [-2.077, 8.308, 0.0], [-2.077, 10.385, 1.597], [-6.231, 6.231, 1.597], [2.077, 6.231, 1.597], [-2.077, 2.077, 1.597], [-2.077, 6.231, 1.597], [-4.154, 2.077, 3.195], [-4.154, 6.231, 3.195], [-4.154, 10.385, 3.195], [0.0, 2.077, 3.195], [0.0, 6.231, 3.195], [-4.154, 4.154, 4.557], [-4.154, 8.308, 4.557], [0.0, 0.0, 4.557], [0.0, 4.154, 4.557], [0.0, 8.308, 4.557], [-6.238, 4.195, 5.878], [2.095, 4.115, 5.965], [2.109, 8.241, 5.882], [-2.084, 4.25, 5.939], [-2.115, 8.269, 5.943], [-1.985, 2.079, 7.36], [-2.125, 10.412, 7.442], [2.072, 6.183, 7.56], [-6.315, 6.2, 7.603], [-2.119, 6.278, 7.712], [0.045, 10.188, 8.898], [0.032, 6.377, 9.247], [-4.072, 10.91, 9.182], [-4.304, 5.759, 9.364], [-0.191, 2.404, 9.328], [1.93, 8.269, 10.034], [-6.778, 4.749, 10.457], [-3.164, 3.545, 10.71], [-0.853, 8.721, 10.786], [-3.563, 9.436, 11.081], [0.409, 4.524, 11.158], [-5.042, 7.202, 11.268], [-0.871, 1.604, 11.855], [-5.401, 2.942, 12.015], [-2.0, 5.529, 12.205], [1.888, 6.742, 12.262], [-7.037, 6.406, 13.024], [-3.821, 11.777, 13.25], [-2.382, 8.0, 13.122], [0.88, 9.075, 13.178], [-5.34, 8.841, 13.358], [-4.55, 5.025, 13.51], [-1.469, 3.467, 13.745], [-0.013, 6.202, 13.754], [-1.3, 10.389, 14.238], [2.128, 7.005, 14.925], [-2.164, 5.854, 14.982], [-1.037, 1.153, 14.949], [0.832, 4.14, 14.945], [-4.436, 7.114, 15.204], [-3.426, 9.524, 15.238], [-6.236, 4.02, 15.376], [-0.661, 8.226, 15.291], [-3.353, 2.526, 15.424], [-6.882, 6.228, 16.663], [-4.022, 4.809, 16.849], [-1.299, 3.37, 16.914], [-4.199, 11.685, 16.892], [-1.339, 10.238, 17.061], [1.479, 8.867, 16.965], [-5.473, 8.979, 16.911], [-2.698, 7.542, 17.02], [0.066, 6.117, 16.761], [0.734, 4.067, 18.607], [-4.897, 6.83, 18.501], [-1.921, 5.418, 18.601], [-0.558, 1.358, 18.572], [-6.199, 4.149, 18.615], [-3.369, 2.717, 18.484], [2.062, 6.809, 18.682], [-3.461, 9.677, 18.659], [-0.544, 8.11, 18.56], [-6.848, 6.184, 20.248], [-4.078, 4.79, 20.213], [-1.345, 3.379, 20.353], [-4.104, 11.727, 20.29], [-1.3, 10.317, 20.289], [1.452, 8.959, 20.294], [-5.496, 8.891, 20.304], [-2.716, 7.517, 20.264], [0.025, 6.127, 20.345], [0.777, 4.021, 22.032], [-4.78, 6.808, 22.033], [-2.131, 5.444, 22.064], [-0.472, 1.401, 21.988], [-6.088, 4.201, 21.966], [-3.441, 2.937, 22.09], [2.112, 6.77, 21.935], [-3.44, 9.529, 21.868], [-0.716, 8.202, 22.062], [-6.831, 6.12, 23.765], [-4.11, 4.8, 23.891], [-1.245, 3.445, 23.79], [-4.093, 11.638, 23.516], [-1.424, 10.354, 23.547], [1.488, 9.025, 23.421], [-5.516, 8.938, 23.732], [-2.743, 7.547, 23.74], [0.028, 6.151, 23.689]]}}, {"contact_face": "(100)", "contact_strains_percent": [1.5, 1.5], "area_angstrom2": 86.3, "formula": "As45Cu32Ga20In20Sc39", "electron_barrier_eV": -0.36, "hole_barrier_eV": 0.88, "interface_energy_J_per_m2": -0.75, "rough_electron_barriers_at_the_semiconductors_upper_and_lower_faces_from_the_field_in_its_middle_eV": [-0.27, -0.46], "k_mesh": [4, 4, 1], "largest_force_eV_per_angstrom": 0.101, "relaxation_settled": true, "thickest_mixed_layer_angstrom": 5.3, "contact_atoms": 71, "contact_atoms_over_3.6_angstrom_from_the_semiconductors": 30, "structure_from_the_learned_potential": {"lattice_angstrom": [[4.154, 8.308, 0.0], [-8.308, 4.154, 0.0], [-4.86, -1.313, 39.054]], "species": ["Sc", "Sc", "Sc", "Sc", "Sc", "Sc", "Sc", "Sc", "Cu", "Cu", "Cu", "Cu", "Cu", "Cu", "As", "Cu", "Cu", "As", "Sc", "Sc", "Sc", "Sc", "Sc", "Sc", "As", "As", "As", "In", "In", "In", "In", "In", "Sc", "As", "As", "As", "As", "As", "Ga", "Ga", "Ga", "Ga", "Ga", "As", "As", "As", "As", "As", "In", "In", "In", "In", "In", "As", "As", "As", "As", "As", "Ga", "Ga", "Ga", "Ga", "Ga", "As", "As", "As", "As", "As", "In", "In", "In", "In", "In", "As", "As", "As", "As", "As", "Ga", "Ga", "Ga", "Ga", "Ga", "As", "As", "As", "As", "As", "In", "In", "In", "In", "In", "As", "As", "As", "As", "As", "Sc", "Ga", "Ga", "Ga", "Ga", "Ga", "As", "Sc", "As", "As", "Sc", "Sc", "Sc", "Sc", "Sc", "Sc", "Cu", "Cu", "As", "Cu", "As", "Cu", "Cu", "Cu", "Cu", "Cu", "Sc", "Sc", "Sc", "Sc", "Sc", "Sc", "Sc", "Sc", "Cu", "Cu", "Cu", "Cu", "Cu", "Cu", "Cu", "Cu", "Sc", "Sc", "Sc", "Sc", "Sc", "Sc", "Sc", "Sc", "Cu", "Cu", "Cu", "Cu", "Cu", "Cu", "Cu", "Cu"], "cartesian_positions_angstrom": [[-2.069, 10.107, -16.438], [-0.033, 3.965, -16.427], [-7.309, 4.974, -16.522], [-1.022, 7.023, -16.387], [-4.181, 6.163, -16.208], [-5.154, 9.123, -16.152], [-3.145, 2.941, -15.885], [2.112, 7.994, -15.671], [-0.255, 8.997, -14.945], [-0.752, 1.949, -14.954], [-5.519, 4.313, -14.802], [-2.04, 5.409, -14.705], [0.821, 5.648, -14.707], [-6.53, 6.885, -14.659], [-3.733, 11.238, -14.619], [-2.688, 7.979, -14.469], [-2.626, 1.535, -13.379], [-3.634, 3.804, -13.275], [-1.566, 10.374, -13.144], [-0.813, 3.825, -13.036], [-4.291, 6.33, -12.931], [-0.394, 7.251, -12.923], [-5.233, 9.612, -12.922], [0.33, 0.755, -12.759], [-6.668, 7.387, -12.202], [2.089, 7.902, -12.035], [-2.758, 8.325, -11.86], [-1.844, 5.367, -10.69], [-1.961, 2.243, -10.575], [-2.426, 11.349, -10.507], [2.041, 5.849, -10.158], [-6.285, 5.891, -9.989], [-2.12, 8.44, -9.206], [-0.078, 10.397, -8.991], [-3.942, 6.189, -8.852], [-0.124, 6.324, -8.69], [-4.107, 10.371, -8.59], [-0.126, 2.079, -8.584], [-4.126, 4.107, -7.401], [-4.211, 8.235, -7.213], [0.052, 0.023, -7.222], [-0.106, 4.199, -7.298], [0.132, 8.421, -7.318], [-6.158, 4.154, -5.948], [2.016, 4.153, -5.949], [2.111, 8.313, -5.908], [-2.13, 4.146, -5.926], [-2.033, 8.313, -5.973], [-2.077, 10.385, -4.323], [-6.231, 6.231, -4.323], [2.077, 6.231, -4.323], [-2.077, 2.077, -4.323], [-2.077, 6.231, -4.323], [-4.154, 2.077, -2.726], [-4.154, 6.231, -2.726], [-4.154, 10.385, -2.726], [0.0, 2.077, -2.726], [0.0, 6.231, -2.726], [-4.154, 4.154, -1.363], [-4.154, 8.308, -1.363], [0.0, 0.0, -1.363], [0.0, 4.154, -1.363], [0.0, 8.308, -1.363], [-6.231, 4.154, 0.0], [2.077, 4.154, 0.0], [2.077, 8.308, 0.0], [-2.077, 4.154, 0.0], [-2.077, 8.308, 0.0], [-2.077, 10.385, 1.597], [-6.231, 6.231, 1.597], [2.077, 6.231, 1.597], [-2.077, 2.077, 1.597], [-2.077, 6.231, 1.597], [-4.154, 2.077, 3.195], [-4.154, 6.231, 3.195], [-4.154, 10.385, 3.195], [0.0, 2.077, 3.195], [0.0, 6.231, 3.195], [-4.154, 4.154, 4.557], [-4.154, 8.308, 4.557], [0.0, 0.0, 4.557], [0.0, 4.154, 4.557], [0.0, 8.308, 4.557], [-6.207, 4.154, 5.933], [2.056, 4.242, 5.881], [2.055, 8.317, 5.967], [-2.076, 4.103, 5.978], [-2.054, 8.258, 5.947], [-6.197, 6.333, 7.386], [-2.086, 10.35, 7.49], [-1.994, 6.175, 7.55], [2.022, 6.246, 7.562], [-2.151, 2.038, 7.643], [-4.132, 6.278, 9.022], [0.088, 1.953, 9.128], [-4.16, 10.364, 9.142], [0.016, 6.226, 9.305], [-0.155, 10.32, 9.495], [-5.567, 4.392, 10.137], [-3.742, 8.243, 10.452], [3.49, 8.218, 10.455], [-0.163, 3.966, 10.575], [-1.058, 8.249, 10.862], [1.425, 9.566, 11.444], [-6.068, 8.125, 11.661], [0.807, 6.265, 12.001], [-3.734, 4.889, 12.157], [-7.159, 3.722, 12.217], [-4.18, 9.684, 13.011], [-2.501, 7.058, 13.052], [-1.525, 3.662, 13.028], [-4.829, 2.583, 13.064], [-5.979, 5.966, 13.272], [3.056, 8.772, 13.358], [-0.014, 8.453, 13.356], [1.507, 4.266, 13.958], [-0.668, 5.718, 14.522], [-3.954, 4.669, 14.71], [2.444, 6.645, 14.747], [-6.857, 3.712, 14.766], [-2.025, 9.084, 14.817], [-2.798, 1.902, 14.868], [-4.562, 7.702, 14.99], [0.165, 2.369, 14.96], [0.29, 7.899, 16.053], [-2.69, 6.725, 16.435], [-1.763, 3.675, 16.392], [-4.917, 2.713, 16.388], [-5.929, 5.763, 16.427], [-3.83, 9.894, 16.472], [1.299, 4.739, 16.476], [-0.752, 0.493, 16.51], [2.401, 6.758, 18.131], [-4.837, 7.793, 17.916], [-1.706, 8.858, 17.843], [-0.736, 5.726, 18.16], [0.299, 2.62, 17.982], [-6.988, 3.671, 18.092], [-3.839, 4.764, 18.048], [-2.879, 1.571, 17.87], [1.399, 4.688, 19.608], [-5.912, 5.751, 19.613], [-2.807, 6.829, 19.716], [-1.81, 3.641, 19.556], [-0.751, 0.54, 19.636], [-3.834, 9.861, 19.691], [-4.912, 2.613, 19.584], [0.3, 7.838, 19.444], [2.542, 6.812, 21.31], [-4.642, 7.856, 21.446], [-1.972, 8.799, 21.429], [-0.803, 5.645, 21.033], [0.186, 2.652, 21.089], [-7.13, 3.595, 21.271], [-3.648, 4.756, 21.288], [-2.724, 1.673, 21.175]]}, "structure_relaxed_in_r2scan": {"lattice_angstrom": [[4.154, 8.308, 0.0], [-8.308, 4.154, 0.0], [-4.84, -1.306, 39.046]], "species": ["Sc", "Sc", "Sc", "Sc", "Sc", "Sc", "Sc", "Sc", "Cu", "Cu", "Cu", "Cu", "Cu", "Cu", "As", "Cu", "Cu", "As", "Sc", "Sc", "Sc", "Sc", "Sc", "Sc", "As", "As", "As", "In", "In", "In", "In", "In", "Sc", "As", "As", "As", "As", "As", "Ga", "Ga", "Ga", "Ga", "Ga", "As", "As", "As", "As", "As", "In", "In", "In", "In", "In", "As", "As", "As", "As", "As", "Ga", "Ga", "Ga", "Ga", "Ga", "As", "As", "As", "As", "As", "In", "In", "In", "In", "In", "As", "As", "As", "As", "As", "Ga", "Ga", "Ga", "Ga", "Ga", "As", "As", "As", "As", "As", "In", "In", "In", "In", "In", "As", "As", "As", "As", "As", "Sc", "Ga", "Ga", "Ga", "Ga", "Ga", "As", "Sc", "As", "As", "Sc", "Sc", "Sc", "Sc", "Sc", "Sc", "Cu", "Cu", "As", "Cu", "As", "Cu", "Cu", "Cu", "Cu", "Cu", "Sc", "Sc", "Sc", "Sc", "Sc", "Sc", "Sc", "Sc", "Cu", "Cu", "Cu", "Cu", "Cu", "Cu", "Cu", "Cu", "Sc", "Sc", "Sc", "Sc", "Sc", "Sc", "Sc", "Sc", "Cu", "Cu", "Cu", "Cu", "Cu", "Cu", "Cu", "Cu"], "cartesian_positions_angstrom": [[-2.078, 10.109, -16.413], [-0.06, 3.941, -16.409], [-7.331, 4.976, -16.479], [-1.026, 7.019, -16.371], [-4.219, 6.152, -16.229], [-5.189, 9.137, -16.138], [-3.187, 2.909, -15.917], [2.065, 8.002, -15.701], [-0.272, 8.979, -14.917], [-0.779, 1.933, -14.91], [-5.523, 4.331, -14.777], [-2.065, 5.4, -14.717], [0.788, 5.655, -14.713], [-6.538, 6.87, -14.638], [-3.818, 11.238, -14.629], [-2.708, 7.953, -14.51], [-2.656, 1.56, -13.352], [-3.625, 3.793, -13.261], [-1.627, 10.38, -13.196], [-0.809, 3.833, -13.014], [-4.302, 6.303, -12.997], [-0.444, 7.222, -12.945], [-5.269, 9.605, -12.924], [0.324, 0.75, -12.746], [-6.664, 7.386, -12.169], [2.032, 7.893, -12.046], [-2.834, 8.332, -11.927], [-1.826, 5.405, -10.659], [-1.99, 2.251, -10.585], [-2.35, 11.378, -10.533], [2.066, 5.857, -10.137], [-6.266, 5.887, -9.974], [-2.1, 8.464, -9.361], [-0.059, 10.39, -8.922], [-3.928, 6.22, -8.796], [-0.092, 6.294, -8.653], [-4.056, 10.371, -8.589], [-0.134, 2.077, -8.572], [-4.118, 4.117, -7.396], [-4.172, 8.26, -7.198], [0.061, 0.011, -7.229], [-0.095, 4.184, -7.284], [0.119, 8.395, -7.296], [-6.153, 4.159, -5.935], [2.031, 4.151, -5.94], [2.124, 8.309, -5.902], [-2.129, 4.15, -5.907], [-2.02, 8.313, -5.929], [-2.077, 10.385, -4.323], [-6.231, 6.231, -4.323], [2.077, 6.231, -4.323], [-2.077, 2.077, -4.323], [-2.077, 6.231, -4.323], [-4.154, 2.077, -2.726], [-4.154, 6.231, -2.726], [-4.154, 10.385, -2.726], [0.0, 2.077, -2.726], [0.0, 6.231, -2.726], [-4.154, 4.154, -1.363], [-4.154, 8.308, -1.363], [0.0, 0.0, -1.363], [0.0, 4.154, -1.363], [0.0, 8.308, -1.363], [-6.231, 4.154, 0.0], [2.077, 4.154, 0.0], [2.077, 8.308, 0.0], [-2.077, 4.154, 0.0], [-2.077, 8.308, 0.0], [-2.077, 10.385, 1.597], [-6.231, 6.231, 1.597], [2.077, 6.231, 1.597], [-2.077, 2.077, 1.597], [-2.077, 6.231, 1.597], [-4.154, 2.077, 3.195], [-4.154, 6.231, 3.195], [-4.154, 10.385, 3.195], [0.0, 2.077, 3.195], [0.0, 6.231, 3.195], [-4.154, 4.154, 4.557], [-4.154, 8.308, 4.557], [0.0, 0.0, 4.557], [0.0, 4.154, 4.557], [0.0, 8.308, 4.557], [-6.216, 4.162, 5.907], [2.063, 4.23, 5.866], [2.06, 8.303, 5.944], [-2.082, 4.108, 5.961], [-2.061, 8.277, 5.938], [-6.218, 6.324, 7.41], [-2.072, 10.375, 7.511], [-2.012, 6.186, 7.563], [2.044, 6.225, 7.57], [-2.154, 2.03, 7.624], [-4.146, 6.323, 9.032], [0.049, 1.97, 9.106], [-4.153, 10.391, 9.135], [0.024, 6.226, 9.269], [-0.12, 10.291, 9.456], [-5.471, 4.349, 10.157], [-3.718, 8.293, 10.484], [3.501, 8.244, 10.493], [-0.196, 3.988, 10.557], [-1.013, 8.222, 10.839], [1.451, 9.592, 11.462], [-6.082, 8.146, 11.659], [0.815, 6.259, 12.026], [-3.723, 4.88, 12.148], [-7.132, 3.718, 12.199], [-4.15, 9.692, 13.044], [-2.462, 7.044, 13.042], [-1.518, 3.639, 13.032], [-4.832, 2.595, 13.124], [-5.978, 5.974, 13.25], [3.05, 8.738, 13.379], [0.019, 8.486, 13.284], [1.492, 4.259, 13.952], [-0.683, 5.671, 14.552], [-4.003, 4.655, 14.713], [2.422, 6.617, 14.753], [-6.809, 3.734, 14.755], [-2.025, 9.098, 14.787], [-2.794, 1.9, 14.886], [-4.559, 7.695, 14.977], [0.165, 2.359, 14.954], [0.284, 7.886, 16.032], [-2.701, 6.735, 16.416], [-1.772, 3.674, 16.395], [-4.92, 2.699, 16.395], [-5.935, 5.779, 16.414], [-3.831, 9.885, 16.454], [1.305, 4.716, 16.49], [-0.775, 0.5, 16.483], [2.393, 6.756, 18.121], [-4.835, 7.783, 17.872], [-1.682, 8.843, 17.803], [-0.745, 5.728, 18.185], [0.296, 2.608, 17.964], [-7.006, 3.682, 18.095], [-3.834, 4.77, 18.05], [-2.898, 1.556, 17.843], [1.396, 4.691, 19.623], [-5.905, 5.754, 19.618], [-2.812, 6.838, 19.676], [-1.808, 3.653, 19.567], [-0.762, 0.542, 19.622], [-3.828, 9.855, 19.661], [-4.917, 2.61, 19.587], [0.295, 7.829, 19.467], [2.539, 6.807, 21.287], [-4.644, 7.847, 21.456], [-1.989, 8.786, 21.465], [-0.81, 5.665, 21.012], [0.192, 2.655, 21.082], [-7.132, 3.573, 21.264], [-3.659, 4.761, 21.275], [-2.735, 1.682, 21.194]]}}], "notes_on_the_results": {"notes": ["in cells 1, 2 and 3 the two interfaces together are rich in the semiconductor's anions, as the search could choose among a face's endings and add atoms; a real contact with fewer to draw on could have another barrier", "at electron barriers under 0.17 eV the Fermi level is inside r²SCAN's own conduction band, whose electrons may hold the barrier up", "in all of its cells the two crystals have mixed, so the interface isn't abrupt: the barrier there is that of the mixed layer found, and not of the contact's own crystal and face, and the interface energy includes the heat of that reaction, as far as this thin cell and short search let it go", "the search could add or remove atoms at the chemical potentials given, as if from a reservoir, and the interface energy includes what that gained; had the two crystals been their only source, with pure elements left over or the alloy's proportions shifted, the same cells would give −0.59 J/m², or less if those elements reacted in turn", "along (001) this ordered alloy is a stack of pure planes, and the search tried only three of each face's four endings, so which parent compound's layer meets the contact, and a surplus of up to a plane, may come from that limit or from only a slight preference", "the calculated gap is 0.2 to 0.4 eV narrower than the measured one"]}, "run_times": ["structure search with the learned potential PET-MAD, 6 runs (118 to 167 atoms): 563 to 960 s each on 16 vCPUs (AMD EPYC).", "r²SCAN relaxation in our DFT code, 3 runs (154 to 167 atoms): 206 to 248 s each on 16 vCPUs (AMD EPYC).", "r²SCAN single point in our DFT code (154 atoms): 644 s on 60 vCPUs (AMD EPYC).", "r²SCAN single point in our DFT code, 2 runs (156 to 167 atoms): 202 to 228 s each on 60 vCPUs (AMD EPYC)."]}